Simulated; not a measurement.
{"material": "amorphous In₇₅Si₁₃Sn₁₂ oxide", "family": "amorphous oxide semiconductors", "design": {"base": "In", "second": "Sn", "second_percent": 12, "third": "Si", "third_percent": 13, "fourth": null, "fourth_percent": 0}, "nominal_atomic_percent": {"In": 28.57, "O": 61.9, "Si": 4.95, "Sn": 4.57}, "method": "One cell of this glass, which learned potentials quenched from the melt and DFT then relaxed. One cell's values scatter about the glass's. Springs kept the hot anions from pairing. So fast a quench leaves more disorder than a real glass has, and the composition may really crystallise or unmix. VASP then calculated the cells in r²SCAN+rVV10 at one k-point, without spin. A cell counts as relaxed if no force is over 0.15 eV/Å. A learned potential proposes how the ions follow a strain or a field, and directions in which it slides are pinned. That can leave one cell's modulus a fifth too high. The moduli are Voigt's averages, an upper bound. Neighbours are counted within 1.32 times the cation's usual distance to its three nearest anions, and their means are over the cations. The mean bond length averages each kind of bond's median. The formation energy is from the elements' crystals and molecules, whose runs had their own cutoff and k-meshes, with no correction. The electrons' responses are plain r²SCAN's. The spectrum is of independent electrons on a finer mesh, with the empty bands raised by HSE06's shift. Tauc's line is fitted where α is 30,000 to 200,000 per cm, and no gap is given where it ends well below the cells' lowest transitions. The index is at 633 nm, from ε∞ in a finite field, with that spectrum's dispersion.", "check_against_measurements": {"summary": "Against measurements on dense films and bulk glasses of oxides and oxynitrides, this method's mean error, and its root-mean-square error in a change, were: density 1% low and 5% (45 cases); Young's modulus 18% low and 21% (29 cases); index 1% high and 3% (34 cases); dielectric constant κ 3% low and 37% (76 cases); Tauc gap 13% low and 23% (31 cases, and 1 with no value). Over amorphous materials of all sorts, they were 1% high and 2% for 50 bond lengths, and 1% high and 13% for 53 coordination numbers. No formation energy or thermal conductivity was compared.", "properties": {"density": {"bar": "met", "least_change_taken_as_resolved": "12%"}, "Young's modulus": {"bar": "missed, with an error in a change of 21% (23% among films), against a bar of 11% and 64% for predicting no change", "least_change_taken_as_resolved": "26%"}, "refractive index": {"bar": "missed, with an error in a change of 4.1% among films, against a bar of 3.5% and 19% for predicting no change", "least_change_taken_as_resolved": "7%"}, "dielectric constant κ": {"bar": "missed, with an error in a change of 37% (45% among films), against a bar of 15% and 90% for predicting no change", "least_change_taken_as_resolved": "57%"}, "mean bond length": {"bar": "missed, with an error in a change of 2.7% among films, against a bar of 2% and 22% for predicting no change", "least_change_taken_as_resolved": "4%"}, "mean coordination number": {"bar": "missed, with an error in a change of 13% (15% among films), against a bar of 10% and 69% for predicting no change", "least_change_taken_as_resolved": "17%"}}}, "atoms_in_the_cell": {"In": 28, "O": 60, "Si": 5, "Sn": 4}, "density_g_per_cm3": 6.381, "youngs_modulus_gpa": 112.372, "mean_coordination": 5.541, "mean_bond_length_angstrom": 2.101, "formation_energy_ev_per_atom": -1.961, "bulk_modulus_gpa": 107.487, "shear_modulus_gpa": 42.38, "failures": [], "structure_from_the_learned_potential": {"cubic_cell_side_angstrom": 10.792, "positions_angstrom": {"In": [[3.424, 1.223, 0.212], [8.611, 7.605, 8.748], [2.269, 9.308, 8.275], [1.336, 3.102, 4.505], [1.196, 6.045, 2.947], [6.104, 6.876, 10.769], [9.28, 2.674, 9.096], [6.012, 9.8, 2.762], [9.742, 10.461, 7.943], [3.365, 8.327, 0.461], [6.318, 2.491, 0.695], [0.11, 7.885, 5.849], [6.727, 4.482, 3.751], [9.864, 10.065, 3.136], [1.52, 1.96, 8.23], [8.068, 10.524, 0.341], [2.403, 9.804, 3.069], [4.585, 7.122, 3.219], [8.766, 5.009, 0.807], [4.708, 3.943, 6.245], [9.233, 2.36, 2.828], [7.81, 1.306, 5.515], [0.465, 10.654, 0.165], [8.622, 4.739, 5.976], [7.23, 8.512, 5.611], [6.322, 1.437, 8.391], [4.739, 0.121, 5.749], [0.587, 6.712, 10.354]], "O": [[1.053, 9.627, 4.844], [9.48, 0.873, 4.3], [6.685, 10.455, 4.878], [6.566, 0.55, 1.574], [3.97, 5.715, 7.406], [4.116, 8.794, 9.23], [10.162, 6.551, 1.974], [4.823, 3.235, 4.19], [2.274, 0.333, 9.377], [4.321, 2.831, 1.59], [4.12, 6.275, 10.514], [1.107, 6.221, 5.085], [5.101, 1.618, 10.007], [0.304, 8.91, 7.639], [8.433, 5.685, 4.041], [7.903, 3.878, 7.977], [1.555, 1.578, 1.065], [6.672, 8.655, 9.545], [0.664, 9.569, 1.962], [2.593, 4.267, 3.195], [8.401, 8.879, 7.176], [1.558, 5.376, 0.853], [5.658, 10.349, 7.681], [9.369, 9.453, 9.892], [6.558, 7.831, 3.82], [3.469, 10.257, 1.318], [7.666, 3.491, 2.018], [7.719, 1.568, 10.026], [8.174, 9.167, 2.096], [5.06, 5.174, 2.539], [9.988, 3.511, 0.139], [8.32, 1.144, 7.482], [10.584, 1.048, 9.329], [2.836, 0.04, 6.592], [5.439, 7.955, 7.03], [9.296, 8.408, 4.48], [6.96, 4.321, 10.436], [1.965, 1.141, 4.354], [2.645, 7.595, 2.503], [0.442, 0.862, 6.648], [2.52, 3.287, 9.888], [5.241, 8.167, 1.46], [1.528, 8.533, 10.261], [5.624, 1.932, 6.45], [10.569, 3.866, 5.606], [0.175, 3.536, 2.711], [4.268, 9.726, 4.043], [7.425, 6.41, 1.447], [4.213, 6.468, 5.072], [5.255, 3.97, 8.527], [6.84, 6.238, 8.785], [6.487, 4.997, 5.825], [9.865, 6.232, 7.0], [0.178, 3.551, 8.252], [2.783, 8.033, 6.723], [1.647, 5.869, 8.643], [8.071, 3.084, 4.616], [9.594, 0.731, 1.455], [9.458, 6.26, 9.988], [2.437, 3.551, 6.511]], "Si": [[4.127, 3.84, 2.845], [4.038, 7.083, 6.527], [5.506, 8.93, 8.431], [6.741, 4.623, 8.846], [1.508, 0.213, 5.625]], "Sn": [[1.068, 3.451, 0.812], [8.476, 7.308, 2.908], [3.42, 4.975, 9.209], [0.8, 4.98, 6.952]]}}, "structure_relaxed_by_dft": {"cubic_cell_side_angstrom": 10.762, "positions_angstrom": {"In": [[3.4, 1.221, 0.202], [8.654, 7.535, 8.658], [2.248, 9.282, 8.254], [1.306, 3.104, 4.526], [1.216, 6.014, 2.949], [6.114, 6.885, 10.729], [9.249, 2.649, 9.067], [6.001, 9.771, 2.754], [9.702, 10.426, 7.915], [3.371, 8.303, 0.456], [6.278, 2.476, 0.686], [0.172, 7.865, 5.811], [6.722, 4.476, 3.719], [9.832, 10.036, 3.122], [1.536, 1.965, 8.189], [8.02, 10.461, 0.309], [2.405, 9.803, 3.048], [4.577, 7.097, 3.208], [8.712, 4.962, 0.783], [4.696, 3.948, 6.222], [9.209, 2.34, 2.783], [7.811, 1.303, 5.487], [0.45, 10.598, 0.154], [8.595, 4.725, 5.953], [7.214, 8.474, 5.585], [6.298, 1.456, 8.355], [4.733, 0.144, 5.717], [0.543, 6.743, 10.459]], "O": [[1.061, 9.609, 4.818], [9.497, 0.88, 4.29], [6.685, 10.42, 4.844], [6.537, 0.547, 1.559], [3.928, 5.71, 7.396], [4.093, 8.743, 9.191], [10.185, 6.581, 1.925], [4.819, 3.206, 4.184], [2.284, 0.339, 9.332], [4.277, 2.818, 1.584], [4.129, 6.26, 10.5], [1.107, 6.159, 5.088], [5.065, 1.631, 9.956], [0.287, 8.876, 7.608], [8.467, 5.645, 3.993], [7.881, 3.87, 7.947], [1.532, 1.55, 1.075], [6.657, 8.667, 9.529], [0.668, 9.536, 1.962], [2.586, 4.258, 3.237], [8.324, 8.888, 7.173], [1.588, 5.341, 0.866], [5.62, 10.341, 7.655], [9.366, 9.39, 9.864], [6.55, 7.778, 3.807], [3.482, 10.231, 1.307], [7.625, 3.465, 1.995], [7.687, 1.558, 9.999], [8.144, 9.131, 2.081], [5.041, 5.151, 2.53], [9.941, 3.452, 0.173], [8.299, 1.151, 7.46], [10.566, 1.033, 9.289], [2.834, 0.048, 6.572], [5.401, 7.945, 6.997], [9.291, 8.374, 4.472], [6.912, 4.32, 10.396], [1.976, 1.154, 4.33], [2.641, 7.577, 2.497], [0.435, 0.872, 6.619], [2.514, 3.277, 9.876], [5.246, 8.15, 1.456], [1.518, 8.535, 10.248], [5.619, 1.943, 6.412], [10.522, 3.839, 5.668], [0.174, 3.536, 2.719], [4.257, 9.7, 4.036], [7.406, 6.372, 1.453], [4.192, 6.432, 5.056], [5.232, 3.963, 8.481], [6.832, 6.242, 8.737], [6.475, 5.009, 5.788], [9.808, 6.25, 6.998], [0.186, 3.558, 8.3], [2.732, 8.011, 6.682], [1.612, 5.888, 8.68], [8.059, 3.074, 4.582], [9.547, 0.703, 1.434], [9.432, 6.198, 9.958], [2.427, 3.516, 6.551]], "Si": [[4.107, 3.819, 2.85], [4.003, 7.068, 6.503], [5.491, 8.917, 8.403], [6.711, 4.625, 8.801], [1.509, 0.224, 5.601]], "Sn": [[1.062, 3.425, 0.809], [8.478, 7.282, 2.887], [3.387, 4.976, 9.204], [0.779, 4.981, 7.0]]}}, "run_times": ["melt and quench on the learned potential PET-MAD-S 1.6 (with VASP's single points, to correct its pressure), 6 runs (97 to 100 atoms): 2,689 to 7,263 s each on 16 vCPUs (AMD EPYC).", "r²SCAN+rVV10 relaxation in VASP, 6 runs (97 to 100 atoms): 863 to 6,440 s each on 16 vCPUs (AMD EPYC).", "r²SCAN response to a field in VASP, 3 runs (97 to 100 atoms): 2,224 to 2,992 s each on 16 vCPUs (AMD EPYC).", "r²SCAN+rVV10 force constants in VASP, 3 runs (97 to 100 atoms): 843 to 1,715 s each on 16 vCPUs (AMD EPYC).", "r²SCAN+rVV10 elastic constants in VASP, 3 runs (97 to 100 atoms): 1,717 to 2,216 s each on 16 vCPUs (AMD EPYC).", "HSE06 levels in VASP, 3 runs (97 to 100 atoms): 351 to 481 s each on 16 vCPUs (AMD EPYC).", "r²SCAN optical spectrum in VASP, 3 runs (97 to 100 atoms): 1,570 to 2,368 s each on 16 vCPUs (AMD EPYC).", "r²SCAN+rVV10 elastic constants in VASP, with no result, 2 runs: 2,006 to 2,519 s each on 16 vCPUs (AMD EPYC)."]}